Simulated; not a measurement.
{"formula": "YAlWO6", "space_group": "P-31c", "property": "orbital make-up of the electronic states", "method": {"name": "r²SCAN, with Löwdin's projections of the states", "program": "our DFT code", "known_error": "In our tests on 61 crystals, our DFT code and VASP agreed within 0.05 eV on a centre and 1 point on a share nine times in ten, but another choice of orbitals often changes a share by 10 to 60% of itself, and typically moves a centre by 0.1 eV, or by 0.3 for an early metal's d and 0.7 for a metal's p."}, "notes": ["Our DFT code projects the states on free atoms' orbitals, made orthogonal by Löwdin's method, and our own script averages over energy, so counts and shares are approximate.", "A shell's centre is the mean energy of the middle 80% of its filled states, over all its element's atoms, and its marks are the means around their 10% and 90% points. Its count includes its share of the bonds, so a formally empty shell has one too.", "What a shell has below the lowest energy that is counted, as in the 2s bands of N, O and F, is left out, so its count can be short.", "Energies are from the valence-band top, and states are counted down to −12 eV. A shell may have gaps between its marks, so its centre is a mean and needn't be a level. Weight in a distant band can pull a mark far out, and the centre too.", "The shares of the highest filled and the lowest empty state are means over any states that are degenerate with them. Those within 0.3 eV can differ, since a flatter band nearby can outweigh that state.", "The rest of the states lies in shells that aren't named, such as most elements' outer s, or in no orbital, as between the atoms. Most metals' empty p shells aren't projected on, so their neighbours' counts and shares take in part of that weight.", "The d shell of Y is wide enough to take in part of the neighbours' states, so its weight in the filled states can be too high.", "These states are calculated without spin–orbit coupling, which would split W 5d.", "The remaining notes are on the crystal's structure and ground state.", "In a wide-gap oxide of Ti, V, Nb, Ta, Mo or W, the gap in r²SCAN is typically 0 to 15% below the measured edge of absorption, by our tests."], "values": {"filled_shells": {"Y 4d": {"electrons_per_atom": 1.0, "centre_eV": -2.72, "lower_mark_eV": -4.9, "upper_mark_eV": -0.7}, "Al 3p": {"electrons_per_atom": 0.6, "centre_eV": -3.67, "lower_mark_eV": -5.0, "upper_mark_eV": -1.4}, "W 5d": {"electrons_per_atom": 3.0, "centre_eV": -4.17, "lower_mark_eV": -5.3, "upper_mark_eV": -1.8}, "O 2p": {"electrons_per_atom": 4.9, "centre_eV": -2.11, "lower_mark_eV": -4.7, "upper_mark_eV": -0.4}}, "shares_within_0.3_eV_of_the_valence_band_top_percent": {"O 2p": 96, "Y 4d": 1, "W 5d": 1, "the rest": 1}, "shares_within_0.3_eV_of_the_conduction_band_bottom_percent": {"W 5d": 66, "O 2p": 19, "Y 4d": 8, "the rest": 6}, "shares_of_the_highest_filled_state_percent": {"O 2p": 98, "the rest": 1}, "shares_of_the_lowest_empty_state_percent": {"W 5d": 70, "O 2p": 13, "Y 4d": 11, "the rest": 6}}, "structure": {"cell": {"a": 5.009, "c": 9.733}, "sites": [["Y", "2b", 0, 0, 0], ["Al", "2c", "1/3", "2/3", 0.25], ["W", "2d", "2/3", "1/3", 0.25], ["O", "12i", 0.0024, 0.3674, 0.1421]], "relaxed_in": "r²SCAN", "starting_structure": "a calculated one from the Alexandria database"}, "ground_state": {"method": "r²SCAN", "program": "our DFT code", "energy_above_hull_meV_per_atom": 28, "magnetic_order": "none"}, "run_times": {"this_property": ["Our DFT code, r²SCAN single point with density of states (18 atoms, 108 k-points, 1,014-point k-mesh for the density of states): 13 s on 16 vCPUs (AMD EPYC)."]}}